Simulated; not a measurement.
{"formula": "LaAgAu4", "space_group": "F-43m", "property": "relaxed structure and formation energy", "method": {"name": "r²SCAN", "program": "our DFT code", "known_error": "On alloys and other crystals with few anions or none in our tests, it missed measured formation enthalpies by 0.05 eV per atom and volumes by 1.5% on average. Its competing phases and elements may have used any of our builds. Put on one zero, their energies agreed within 0.13 meV per atom in nine of ten, but about one magnetic run in fifty ended in another state."}, "notes": ["A learned potential took the relaxation's first steps, and DFT finished it. No distortion of lower symmetry was looked for, except any that an order of spins or orbitals brings, so the crystal may be unstable against one.", "The values with spin–orbit coupling rest on a further run, with no atom moved. All the others leave it out. In our tests on six compounds, our DFT code and VASP differed by 0.01 eV per atom on average in the coupling's effect on the formation energy.", "The hull is built from a list of measured and predicted phases of these elements, in the same method. Most of those were relaxed by a learned potential and then loosely by DFT, which in a few left the potential's cell as it was.", "In our tests the cohesive energies of 22 transition metals missed by 0.4 eV per atom on average, and a compound carries its elements' errors in proportion.", "The states at the Fermi level are averaged over about 0.1 eV.", "The formation energy is relative to double hcp La, fcc Ag and fcc Au.", "Our list of phases has no other structure of this formula, so none was compared."], "structure": {"cell": {"a": 7.892}, "sites": [["La", "4a", 0, 0, 0], ["Ag", "4c", 0.25, 0.25, 0.25], ["Au", "16e", 0.6242, 0.6242, 0.6242]], "relaxed_in": "r²SCAN", "before_relaxation": {"source": "a calculated one from the Alexandria database", "space_group": "F-43m", "cell": {"a": 7.954}, "sites": [["La", "4a", 0, 0, 0], ["Ag", "4c", 0.25, 0.25, 0.25], ["Au", "16e", 0.6243, 0.6243, 0.6243]]}}, "values": {"formation_energy_eV_per_atom": -0.499, "energy_above_hull_meV_per_atom": 66, "cohesive_energy_eV_per_atom": 3.91, "band_gap_eV": 0.0, "states_at_fermi_level_per_eV_per_atom": 0.51, "unenhanced_sommerfeld_coefficient_mJ_per_K2_per_mol_of_atoms": 1.21, "density_g_per_cm3": 13.98, "volume_Å3_per_atom": 20.48, "magnetic_order": "none", "formation_energy_with_spin_orbit_eV_per_atom": -0.52, "band_gap_with_spin_orbit_eV": 0.0, "states_at_fermi_level_with_spin_orbit_per_eV_per_atom": 0.49, "dimensions_of_bonding": 3, "is_polar": false, "nearest_neighbours_Å": {"Au–Au": 2.77, "Ag–Au": 3.27, "La–Au": 3.27}, "neighbours": {"La": "12 Au at 3.27 Å and 4 Ag at 3.42 Å", "Ag": "12 Au at 3.27 Å and 4 La at 3.42 Å", "Au": "6 Au (3 at 2.77 and 3 at 2.81 Å), 3 Ag at 3.27 Å and 3 La at 3.27 Å [icosahedron]"}, "lowest_mixture_of_other_formulas": [{"formula": "La14Au51", "space_group": "P-6", "share_of_atoms": 0.774, "formation_energy_eV_per_atom": -0.712, "structure_is_from": "the Materials Project"}, {"formula": "Ag3Au", "space_group": "Pm-3m", "share_of_atoms": 0.209, "formation_energy_eV_per_atom": -0.059, "structure_is_from": "the Materials Project"}, {"formula": "Ag4Au3", "space_group": "Immm", "share_of_atoms": 0.017, "formation_energy_eV_per_atom": -0.074, "structure_is_from": "Alexandria"}], "energy_above_that_mixture_meV_per_atom": 66}, "notes_on_the_results": {"notes": ["No lower state came from starting with parallel or opposed spins."]}, "run_times": {"relaxation_and_ground_state": ["The learned potential PET-MAD, first guess at the structure, which DFT may not use (6 atoms): 22 s on 4 vCPUs (Intel Xeon).", "Our DFT code, r²SCAN single point, 9 runs: from 5 s (6 atoms, 7×7×7 k-mesh, spin-polarised, light settings) to 21 s (12 atoms, 216 k-points, spin-polarised, light settings) on 4 vCPUs, summing to 1.7 min.", "Our DFT code, r²SCAN single point (12 atoms, 256 k-points, spin-polarised, light settings): 13 s on 16 vCPUs (Intel Xeon).", "Our DFT code, r²SCAN relaxation (6 atoms, 7×7×7 k-mesh, 5 steps): 8 s on 4 vCPUs (AMD EPYC).", "Our DFT code, r²SCAN single point with band energies (6 atoms, 7×7×7 k-mesh, bands at 72 k-points): 21 s on 4 vCPUs (Intel Xeon).", "Our DFT code, r²SCAN single point with density of states (6 atoms, 6×6×6 k-mesh, 12×12×12 k-mesh for the density of states): 18 s on 4 vCPUs (Intel Xeon).", "Our DFT code, r²SCAN+SOC single point with density of states (6 atoms, 6×6×6 k-mesh, 12×12×12 k-mesh for the density of states): 11 s on 16 vCPUs (Intel Xeon).", "Together these used 18 vCPU-minutes."]}}